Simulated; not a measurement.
{"material": "amorphous Sc₀.₉Ta₀.₁O₁.₆ on InGaAs₂", "family": "amorphous insulators on silicon, germanium and other cubic channels", "design": {"channel": "InGaAs2", "host": "Sc", "guest": "Ta", "share": 0.1, "nitrogen": 0}, "what": "band alignment of amorphous Sc₀.₉Ta₀.₁O₁.₆ and InGaAs₂(001), as the mean of 10 stacks", "method": "A stack is periodic, with two abrupt interfaces on InGaAs₂(001), and has no native oxide, interlayer or hydrogen. No fixed charge is added. Both of the channel's faces end in Ga and In. The insulator has just enough extra anions to take the electrons of the faces' cut bonds. The channel is an unstrained, ordered cell of eight atoms, and not a random alloy. The insulator was melted and quenched between the faces by the learned potential PET-MAD, with every mass set to 25 u, under restraints that keep the channel whole, its back bonds free of anions, the anions apart and the film unpolarised. Then r²SCAN relaxed it for up to about eight steps at one k-point, with the channel's inner planes held, and lined up the two sides by the potentials at their atoms. The insulator's edges are medians over 6 cells of the glass alone, which PET-MAD quenched and r²SCAN relaxed. They are from PBE0 with 1/ε∞ of exact exchange, in one snapshot of PET-MAD's zero-point and 300 K vibrations. The channel's edges are HSE06's at r²SCAN's lattice, with the valence edge raised as spin–orbit coupling raises r²SCAN's. The code is our DFT code, but for the channel's lattice and spin–orbit shift and the glass's ε∞, which are VASP's. VASP is version 6.6.1, in our patched build r9 for the channel, and our patched build r10 for the permittivity. Stacks and cells of the glass are tested by their structures, with limits of our own, and those that fail are left out of the means. A stack fails if no chain of bonds leads through its insulator, if it holds a molecule of N₂, or if it partly crystallised. A cell of the glass fails for either of the last two reasons, and also counts as partly crystallised if neighbouring cations' bond-order vectors q₆ overlap by over 0.5 on average. One with a bond between two anions is also run in r²SCAN on 2×2×2 k-points, and fails unless it has a gap of at least 0.5 eV there. Any that fail several tests are counted under only one. The method's own check against measurements was made without these tests. In 3 of the 6 cells of the glass that count, the conduction edge passes over a different number of empty levels in the snapshot than at rest, so its shift with the vibrations is partly a change of level. PET-MAD gives forces in two ways, as the gradient of its energy and by a quicker direct prediction, which needn't agree with it. The glass alone was quenched with the gradient. The stacks, and the glasses in the method's own check against measurements, were quenched with the direct forces. On average, the middles of the stacks' films are 85% as dense as the glass. The optical permittivity is from r²SCAN in VASP.", "check_against_measurements": {"summary": "This method failed its check, against internal photoemission from one group on 12 channels and photoemission from seven groups on silicon. Between channels, a change in the insulator's conduction edge over the channel's valence edge was 0.68 eV off (root mean square), where 0.5 was allowed and predicting no change gives 0.70. A change of insulator was 0.69 eV off for electrons, against 0.64, and 0.87 for holes, against 0.92. Without silica, both were about twice as far off as predicting no change. Against internal photoemission, the conduction edges of insulators other than silica lay 0.5 eV too low on silicon, on average, and 0.5 eV too high on germanium. Barriers for holes were 0.7 eV too high on average, and Al₂O₃'s and HfO₂'s on silicon 0.9 to 2.3 eV too high. Nine of the alloy channels weren't compared, SiGe among them. The channel's gap, which the barrier for electrons subtracts, is unchecked, as are the density, the permittivity and the bonds.", "properties": {}}, "caveats": ["The potential feels no long-range field, and it sets where the ions near the interface end up, and so the interface's dipole. Melting eight pairs again in r²SCAN moved their mean barriers by up to 0.7 eV, and the standard errors leave that out.", "A stack has a gap if r²SCAN gives it over 0.3 eV at its one k-point. The others are averaged in, and the mean is unsound if they are the majority.", "By our own rule, a cell is partly crystallised if its cations' strongest Bragg peak is over half a perfect crystal's. Glassy ones have 0.15 to 0.4 of it, and some lie between.", "The hybrid's gaps of these glasses can miss those of real films by about 2 eV either way. Silica's is 9.9 eV against a measured 8.9 (Afanas'ev and Stesmans, 2000)."], "percent_of_stacks_with_a_gap": 100.0, "channel_gap_ev": 0.52, "values": {"electron_barrier_ev": 2.597, "hole_barrier_ev": 2.524, "insulator_gap_ev": 5.641, "density_g_cm3": 4.354, "optical_permittivity": 4.284}, "standard_errors_of_sampling": {"electron_barrier_ev": 0.121, "hole_barrier_ev": 0.116, "insulator_gap_ev": 0.087, "density_g_cm3": 0.026, "optical_permittivity": 0.033}, "standard_deviation_between_stacks_ev": 0.34, "with_the_glass_edges_from": {"r2scan": {"electron_barrier_ev": 1.947, "hole_barrier_ev": 1.662}, "hse06": {"electron_barrier_ev": 2.434, "hole_barrier_ev": 2.321}, "dielectric_dependent_pbe0_at_rest": {"electron_barrier_ev": 2.741, "hole_barrier_ev": 2.621}}, "tests_of_the_structures": {"stacks": {"calculated": 10, "passed": 10}, "cells_of_the_glass": {"calculated": 6, "passed": 6}}, "definitions": "The barrier for holes is the channel's valence edge less the insulator's, and that for electrons is the insulator's conduction edge less the channel's. By our own rule, the glass's valence edge passes over one filled level for every 20 anions, which in oxides usually puts it 0.2 to 0.7 eV under the highest, and with nitrogen can put it further. Its conduction edge passes over up to as many empty levels that are spread over fewer than ten atoms.", "run_times": ["r²SCAN and HSE06 on the channel's crystal in our DFT code (8 atoms): 279 s on 16 vCPUs (AMD EPYC).", "melt and quench of the insulator on the channel with PET-MAD, 10 runs (246 atoms): 811 to 1,333 s each on 16 vCPUs (AMD EPYC, Intel Xeon).", "r²SCAN relaxation of the stack in our DFT code, 10 runs (246 atoms): 301 to 502 s each on 16 vCPUs (AMD EPYC).", "melt, quench and vibrations of the glass with PET-MAD, on its energy's gradient, 6 runs (104 atoms): 2,960 to 3,583 s each on 4 vCPUs (AMD EPYC).", "r²SCAN relaxation of the glass in our DFT code, 6 runs (104 atoms): 109 to 654 s each on 16 vCPUs (AMD EPYC, Intel Xeon).", "levels of the glass in our DFT code, once with HSE06 and twice with dielectric-dependent PBE0, 6 runs (104 atoms): 210 to 414 s each on 16 vCPUs (AMD EPYC)."]}